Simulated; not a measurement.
{"formula": "YRhZn", "space_group": "Cmcm", "property": "orbital make-up of the electronic states", "method": {"name": "r²SCAN, with Löwdin's projections of the states", "program": "our DFT code", "known_error": "In our tests on 61 crystals, our DFT code and VASP agreed within 0.05 eV on a centre and 1 point on a share nine times in ten, but another choice of orbitals often changes a share by 10 to 60% of itself, and typically moves a centre by 0.1 eV, or by 0.3 for an early metal's d and 0.7 for a metal's p."}, "notes": ["Our DFT code projects the states on free atoms' orbitals, made orthogonal by Löwdin's method, and our own script averages over energy, so counts and shares are approximate.", "A shell's centre is the mean energy of the middle 80% of its filled states, over all its element's atoms, and its marks are the means around their 10% and 90% points. Its count includes its share of the bonds, so a formally empty shell has one too.", "In our tests against measurement (in arXiv:1505.05245 and arXiv:2007.11150), r²SCAN put the d states of Zn and Cd 1.6 to 3.2 eV too high.", "Energies are from the Fermi level, and states are counted down to −12 eV, or −17 for Y 4d and Zn 3d. A shell may have gaps between its marks, so its centre is a mean and needn't be a level. Weight in a distant band can pull a mark far out, and the centre too.", "Densities of states are of both spins, and are converged to about 5%, except beside narrow peaks and in dips. Those at the Fermi level are averaged over about 0.1 eV, so beside a steep edge they take in its tail.", "The rest of the states lies in shells that aren't named, such as most elements' outer s, or in no orbital, as between the atoms. Most metals' empty p shells aren't projected on, so their neighbours' counts and shares take in part of that weight.", "The d shell of Y is wide enough to take in part of the neighbours' states, so its weight in the filled states and at the Fermi level can be too high."], "caution": "The crystal's structure or ground state is in some doubt; see the notes after the results.", "structure": {"cell": {"a": 4.119, "b": 9.812, "c": 5.568}, "sites": [["Y", "4c", 0, 0.2912, 0.25], ["Rh", "4c", 0, 0.5848, 0.25], ["Zn", "4a", 0, 0, 0]], "relaxed_in": "r²SCAN", "starting_structure": "a calculated one from the Alexandria database"}, "values": {"filled_shells": {"Y 4d": {"electrons_per_atom": 2.1, "centre_eV": -2.26, "lower_mark_eV": -5.1, "upper_mark_eV": -0.4}, "Rh 4d": {"electrons_per_atom": 8.6, "centre_eV": -2.38, "lower_mark_eV": -3.7, "upper_mark_eV": -1.4}, "Zn 3d": {"electrons_per_atom": 10.0, "centre_eV": -7.32, "lower_mark_eV": -7.6, "upper_mark_eV": -7.1}}, "states_at_the_fermi_level_per_eV_per_atom": 0.51, "mean_states_per_eV_per_atom_in_ranges_from_the_fermi_level": {"−1.5 to 0 eV": 0.51, "−0.3 to 0 eV": 0.39, "0 to 0.3 eV": 0.56, "0 to 1.5 eV": 0.62}, "shares_at_the_fermi_level_percent": {"Y 4d": 48, "Rh 4d": 19, "Zn 3d": 1, "the rest": 33}, "states_at_the_fermi_level_per_eV_per_atom_of_its_element": {"Y 4d": 0.73, "Rh 4d": 0.29, "Zn 3d": 0.012}}, "ground_state": {"method": "r²SCAN", "program": "our DFT code", "energy_above_hull_meV_per_atom": 16, "magnetic_order": "none"}, "notes_on_the_results": {"notes": ["Within 1.5 eV of the Fermi level the density of states, per eV and atom and averaged over about 0.1 eV, is highest (0.89) at the lower end of that range. Within 1.5 eV of the Fermi level it is lowest (0.32) at −0.80 eV.", "The remaining notes are on the crystal's structure and ground state.", "The crystal lies 16 meV per atom above another structure of this formula, one from the Materials Project in space group Pnma."]}, "run_times": {"this_property": ["Our DFT code, r²SCAN single point with density of states (6 atoms, 567 k-points, 3,468-point k-mesh for the density of states): 21 s on 16 vCPUs (AMD EPYC)."]}}